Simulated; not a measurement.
{"formula": "Ta3Rh", "space_group": "Pm-3n", "property": "plasma frequency and Fermi velocity", "method": {"name": "r²SCAN", "program": "The DFT code and BoltzTraP2 26.3.1", "known_error": "In our tests on 28 metals, its plasma frequencies missed the measured ones by 13% in the median and were mostly too high, most of all in the magnets Fe and FeSn, at 1.7 and 2.6 times the measured."}, "notes": ["BoltzTraP2 interpolated the bands from 168 irreducible k-points. The sums over the Fermi surface are at 300 K, without spin–orbit coupling. The plasma frequency is Drude's, unscreened. All electrons are taken to have one mean free path λ, which isn't calculated. Correlations that make electrons heavier are left out."], "values": {"plasma_frequency_eV": 3.8, "rms_fermi_velocity_1e5_m_per_s": 5.01, "resistivity_times_mean_free_path_1e-16_ohm_m2": 17.6}, "structure": {"cell": {"a": 5.138}, "sites": [["Ta", "6c", 0.25, 0, 0.5], ["Rh", "2a", 0, 0, 0]], "relaxed_in": "r²SCAN", "starting_structure": "a calculated one, made by putting other elements into a structure from the Materials Project or the Crystallography Open Database and relaxing it with the learned potential PET-OMat"}, "ground_state": {"method": "r²SCAN", "program": "dft", "energy_above_hull_meV_per_atom": 0, "magnetic_order": "none"}, "run_times": {"this_property": ["r²SCAN single point with band energies, 3 runs (8 atoms, 500 k-points): from 8 s (bands at 35 k-points) to 19 s (bands at 168 k-points) on 4 vCPUs (AMD EPYC), summing to 36 s.", "r²SCAN single point with band energies, 2 runs (8 atoms, 500 k-points, bands at 320 k-points): 8 to 9 s each on 16 vCPUs (AMD EPYC).", "BoltzTraP2, band interpolation and Boltzmann transport, 3 runs (8 atoms): from 3 s (7 bands, 70 irreducible k-points) to 4 s (7 bands, 168 irreducible k-points) on 4 vCPUs (AMD EPYC), summing to 11 s.", "Together these used 7.7 vCPU-minutes."]}}